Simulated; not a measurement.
{"formula": "Ti4SnSb", "space_group": "I4mm", "property": "magnetic ground state among collinear orders", "method": {"name": "r²SCAN", "program": "dft", "known_error": "On metals with no moment on V to Ni or in an f shell in our tests, it told rightly whether a magnet has a net moment or is an antiferromagnet in 4 of 7, gave moments to 7 of 18 that have no magnetic order, and made weak magnets' moments several times too large. Its competing phases and elements may have used any of our builds. Put on one zero, their energies agreed within 0.13 meV per atom in nine of ten, but about one magnetic run in fifty ended in another state."}, "notes": ["The moments are spins alone, and a site's is that within a sphere whose radius is about 0.4 of its atom's shortest bond.", "A label such as Ti1 counts that element's sites, in the structure's order.", "The values with spin–orbit coupling rest on a further run, with no atom moved and the spins started along c. All the others leave it out.", "r²SCAN can give a metal moments that are too large, or that the real one lacks, and can choose the wrong order."], "caution": "Some of these results are doubtful; see the notes after them.", "values": {"magnetic_order": "antiferromagnetic", "kind_of_order_is_decided_in_this_method": true, "net_moment_μB_per_formula_unit": 0.0, "site_moments_μB": {"Ti1": [0.26, -0.26, 0.0], "Ti2": [0.26, -0.26, 0.0], "Ti3": [0.68, -0.68]}, "with_spin_orbit": {"sizes_of_spin_moments_μB": {"Ti": {"from": 0.0, "to": 0.68}}}, "without_it_on_the_same_k_points": {"sizes_of_spin_moments_μB": {"Ti": {"from": 0.0, "to": 0.68}}}, "list_of_orders": [{"order": "parallel spins (0.7 μB on only half of the Ti)", "energy_meV_per_magnetic_atom": 0}, {"order": "the ground state's order (spins opposed in half of the Ti3–Ti3 pairs at 2.78 Å, all of the Ti1–Ti3 pairs at 3.19 Å and all of the bridged Ti3–Ti3 pairs at 3.93 Å)", "energy_meV_per_magnetic_atom": 0.7}, {"order": "spins opposed in none of the Ti3–Ti3 pairs at 2.78 Å, all of the Ti1–Ti3 pairs at 3.19 Å and none of the bridged Ti3–Ti3 pairs at 3.93 Å", "energy_meV_per_magnetic_atom": 2.0}]}, "structure": {"cell": {"a": 3.923, "c": 14.84}, "sites": [["Ti", "2a", 0, 0, 0], ["Ti", "2a", 0, 0, 0.3418], ["Ti", "4b", 0, 0.5, 0.1702], ["Sn", "2a", 0, 0, 0.8122], ["Sb", "2a", 0, 0, 0.5296]], "relaxed_in": "r²SCAN", "starting_structure": "a calculated one, made by putting other elements into a structure from the Materials Project or the Crystallography Open Database and relaxing it with the learned potential PET-OMat"}, "ground_state": {"method": "r²SCAN", "program": "dft", "energy_above_hull_meV_per_atom": 21}, "notes_on_the_results": {"notes": ["By their coarse meshes of k-points, the list's energies can be several meV off.", "Spins are opposed in half of the Ti3–Ti3 pairs at 2.77 Å and in half at 3.92 Å.", "This is the lowest state found from ten collinear starts. The list's distances and energies, per magnetic atom, are from rougher runs with fewer k-points, on the structure relaxed from parallel spins. With the two compared states relaxed and with the full k-points, this state lies 5.4 meV per magnetic atom below parallel spins. The list leaves out further states, from +10.7 up. The atoms that count as magnetic here are half of the Ti.", "In its magnetic order, a distortion shifts atoms by up to 0.03 Å, which is averaged out in the structure that is given."]}}